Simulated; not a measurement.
{"formula": "SrMnCl5", "space_group": "C2/c", "property": "band gap", "method": {"name": "HSE06, without phonons or spin–orbit coupling", "program": "dft", "known_error": "In our tests on 44 magnetic insulators of 3d metals, HSE06 missed the measured gap, mostly an edge of absorption, by 0.7 eV on average, and was usually too wide."}, "notes": ["Whether the gap is direct is judged in the zone of the magnetic cell, which is twice as large as the crystal's primitive cell and folds its bands.", "The remaining notes are on the crystal's structure and ground state.", "r²SCAN+U+rVV10 can choose the wrong magnetic order, or give one to a crystal that really has none."], "values": {"band_gap_eV": 2.36, "gap_type": "indirect, but nearly direct", "least_direct_gap_eV": 2.38, "sizes_of_the_largest_moments_within_atomic_spheres_μB": {"Mn": 3.71}}, "structure": {"cell": {"a": 8.827, "b": 9.382, "c": 9.551, "beta": 109.96}, "sites": [["Sr", "4e", 0, 0.0708, 0.25], ["Mn", "4c", 0.25, 0.25, 0], ["Cl", "4e", 0, 0.7669, 0.25], ["Cl", "8f", 0.0814, 0.3279, 0.1177], ["Cl", "8f", 0.2096, 0.0142, 0.0564]], "relaxed_in": "r²SCAN+U+rVV10 (U = 1.7 eV on Mn)", "starting_structure": "a calculated one from the Alexandria database"}, "ground_state": {"method": "r²SCAN+U+rVV10", "program": "dft", "energy_above_hull_meV_per_atom": 50, "band_gap_eV": 1.3, "magnetic_order": "antiferromagnetic"}, "run_times": {"this_property": ["HSE06 single point with band energies (28 atoms, 12 k-points, bands at 8 k-points, spin-polarised): 85 s on 32 vCPUs (Intel Xeon)."]}}